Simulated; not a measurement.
{"formula": "Cs2RbAuF6", "space_group": "Fm-3m", "property": "Bader charges", "method": {"name": "r²SCAN, with Bader's analysis of the density", "program": "our DFT code", "known_error": "In our tests on over 100 crystals, our DFT code's and VASP's mean charges of an element differed by 0.01 e in the median, and by about 0.3 e at most, in perchlorates, where our DFT code's match a calculation with all the electrons."}, "notes": ["A Bader charge is not an oxidation state: in a salt it's usually smaller, and in an alloy it also counts how the atoms share the space.", "Our own script averages the atoms' charges, and gives any maximum of the density on a bond between two like atoms of a non-metal or metalloid to those atoms.", "The values leave out spin–orbit coupling.", "The remaining notes are on the crystal's structure and ground state.", "r²SCAN can choose the wrong magnetic order, or give one to a crystal that really has none."], "caution": "The crystal's structure or ground state is in some doubt; see the notes after the results.", "values": {"mean_charges_e": {"Cs": 0.93, "Rb": 0.9, "Au": 1.56, "F": -0.72}, "mean_basin_volumes_Å3": {"Cs": 37.4, "Rb": 23.2, "Au": 14.8, "F": 16.7}}, "structure": {"cell": {"a": 9.48}, "sites": [["Cs", "8c", 0.25, 0.25, 0.25], ["Rb", "4a", 0, 0, 0], ["Au", "4b", 0.5, 0.5, 0.5], ["F", "24e", 0.2769, 0, 0]], "relaxed_in": "r²SCAN", "starting_structure": "a calculated one from the Materials Project"}, "ground_state": {"method": "r²SCAN", "program": "our DFT code", "energy_above_hull_meV_per_atom": 42, "magnetic_order": "antiferromagnetic"}, "notes_on_the_results": {"notes": ["The remaining notes are on the crystal's structure and ground state.", "Without a U, the gap in r²SCAN of a compound with moments on an open d shell can be several times too narrow."]}, "run_times": {"this_property": ["Our DFT code, r²SCAN single point with Bader charges (20 atoms, 108 k-points, spin-polarised): 9 s on 16 vCPUs (AMD EPYC)."]}}